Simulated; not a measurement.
{"formula": "Rb4AuOBr", "space_group": "I4mm", "property": "relaxed structure and formation energy", "method": {"name": "r²SCAN+rVV10", "program": "our DFT code"}, "notes": ["A learned potential took the relaxation's first steps, and DFT finished it. No distortion of lower symmetry was looked for, except any that an order of spins or orbitals brings, so the crystal may be unstable against one.", "The values with spin–orbit coupling rest on a further run, with no atom moved. All the others leave it out. In our tests on six compounds, our DFT code and VASP differed by 0.01 eV per atom on average in the coupling's effect on the formation energy.", "The hull is built from a list of measured and predicted phases of these elements, in the same method. Most of those were relaxed by a learned potential and then loosely by DFT, which in a few left the potential's cell as it was.", "In our tests the cohesive energies of 22 transition metals missed by 0.4 eV per atom on average, and a compound carries its elements' errors in proportion.", "A label such as Rb1 counts that element's sites, in the structure's order.", "The formation energy is relative to bcc Rb, fcc Au, O₂ molecules and solid Br₂.", "Our list of phases has no other structure of this formula, so none was compared."], "caution": "Some of these results are doubtful; see the notes after them.", "values": {"formation_energy_eV_per_atom": -1.099, "energy_above_hull_meV_per_atom": 34, "cohesive_energy_eV_per_atom": 2.74, "band_gap_eV": 0.66, "gap_is_direct": false, "least_direct_gap_eV": 0.76, "density_g_per_cm3": 4.24, "volume_Å3_per_atom": 35.51, "magnetic_order": "none", "formation_energy_with_spin_orbit_eV_per_atom": -1.079, "band_gap_with_spin_orbit_eV": 0.6, "least_direct_gap_with_spin_orbit_eV": 0.7, "dimensions_of_bonding": 3, "is_polar": true, "nearest_neighbours_Å": {"Rb–O": 2.66, "Rb–Au": 3.47, "Rb–Br": 3.47}, "neighbours": {"Rb1": "1 O at 2.66 Å, 1 Au at 3.47 Å, 4 Rb at 3.77 Å and 4 Br at 3.82 Å", "Rb2": "1 O at 2.68 Å, 1 Br at 3.47 Å, 4 Rb at 3.81 Å and 4 Au at 3.82 Å", "Rb3": "2 O at 2.70 Å (179° apart), 2 Br at 3.60 Å and 2 Au at 3.64 Å [RbO₂Br₂, with angles of 90, 97 and 179°]", "Au": "9 Rb (1 at 3.47, 4 at 3.64 and 4 at 3.82 Å)", "O": "6 Rb (1 at 2.66, 1 at 2.68 and 4 at 2.70 Å) [ORb₆ octahedron]", "Br": "9 Rb (1 at 3.47, 4 at 3.60 and 4 at 3.82 Å)"}, "lowest_mixture_of_other_formulas": [{"formula": "Rb3OBr", "space_group": "Pnma", "share_of_atoms": 0.714, "formation_energy_eV_per_atom": -1.483, "structure_is_by_analogy": true}, {"formula": "RbAu", "space_group": "Cmcm", "share_of_atoms": 0.286, "formation_energy_eV_per_atom": -0.26, "structure_is_from": "Alexandria"}], "energy_above_that_mixture_meV_per_atom": 34}, "structure": {"cell": {"a": 5.392, "c": 17.101}, "sites": [["Rb", "2a", 0, 0, 0], ["Rb", "2a", 0, 0, 0.3122], ["Rb", "4b", 0, 0.5, 0.1545], ["Au", "2a", 0, 0, 0.7972], ["O", "2a", 0, 0, 0.1554], ["Br", "2a", 0, 0, 0.5149]], "relaxed_in": "r²SCAN+rVV10", "before_relaxation": {"source": "a calculated one from the Alexandria database", "space_group": "I4mm", "cell": {"a": 5.566, "c": 17.581}, "sites": [["Rb", "2a", 0, 0, 0], ["Rb", "2a", 0, 0, 0.309], ["Rb", "4b", 0, 0.5, 0.1524], ["Au", "2a", 0, 0, 0.7973], ["O", "2a", 0, 0, 0.1535], ["Br", "2a", 0, 0, 0.5125]]}}, "notes_on_the_results": {"notes": ["With a gap as narrow as this crystal's, r²SCAN+rVV10 can put the wrong valley lowest, as it does in Ge.", "The RbAu in the mixture lies 20 meV per atom below a measured form, which is in space group Pm-3m (COD 1517938).", "No moments survive from a start with parallel spins.", "The band gap is indirect, from Γ to the zone-boundary point k = (0.5, 0, 0.5). The least direct gap lies at the zone-boundary point k = (0.5, 0, 0.5). Here k is in the reciprocal axes of the conventional cell.", "In our tests on compounds of Rh, Ir, Pd, Pt or Au with oxygen or a halogen, so narrow a gap in r²SCAN+rVV10 was typically 45 to 65% narrower than HSE06's, which may itself be too wide."], "on_the_method": {"known_error": "On compounds with a large volume per atom in our tests, it missed measured formation enthalpies by 0.06 eV per atom and volumes by 1.7% on average. Its competing phases and elements may have used any of our builds. Put on one zero, their energies agreed within 0.13 meV per atom in nine of ten, but about one magnetic run in fifty ended in another state."}}, "run_times": {"relaxation_and_ground_state": ["The learned potential PET-MAD, first guess at the structure, which DFT may not use (7 atoms): 16 s on 4 vCPUs (Intel Xeon).", "Our DFT code, r²SCAN+rVV10 single point, 3 runs (7 atoms): from 14 s (75 k-points) to 28 s (256 k-points) on 4 vCPUs (Intel Xeon), summing to 59 s.", "Our DFT code, r²SCAN+rVV10 relaxation (7 atoms, 72 k-points, 6 steps): 23 s on 4 vCPUs (Intel Xeon).", "Our DFT code, r²SCAN+rVV10 relaxation (7 atoms, 147 k-points, 2 steps): 4 s on 16 vCPUs (AMD EPYC).", "Our DFT code, r²SCAN+rVV10 single point with band energies, 2 runs (7 atoms, 100 k-points): 18 s (bands at 8 k-points) and 33 s (bands at 61 k-points) on 4 vCPUs (Intel Xeon).", "Our DFT code, r²SCAN+rVV10+SOC single point with band energies (7 atoms, 75 k-points, bands at 9 k-points): 4 s on 16 vCPUs (AMD EPYC).", "Together these used 12 vCPU-minutes."]}}